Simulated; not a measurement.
{"formula": "Mg2In", "space_group": "Pmmn", "property": "relaxed structure and formation energy", "method": {"name": "r²SCAN", "program": "dft", "known_error": "On alloys and other crystals with few anions or none in our tests, it missed measured formation enthalpies by 0.05 eV per atom and volumes by 1.5% on average. Its competing phases and elements may have used any of our builds. Put on one zero, their energies agreed within 0.13 meV per atom in nine of ten, but about one magnetic run in fifty ended in another state."}, "notes": ["A learned potential took the relaxation's first steps, and DFT finished it. No distortion of lower symmetry was looked for, except any that an order of spins or orbitals brings, so the crystal may be unstable against one.", "The hull is built from a list of measured and predicted phases of these elements, in the same method. Most of those were relaxed by a learned potential and then loosely by DFT, which in a few left the potential's cell as it was.", "The states at the Fermi level are averaged over about 0.1 eV.", "A label such as Mg1 counts that element's sites, in the structure's order.", "The formation energy is relative to hcp Mg and tetragonal In."], "structure": {"origin_choice": 2, "cell": {"a": 3.351, "b": 4.888, "c": 8.301}, "sites": [["Mg", "2a", 0.25, 0.25, 0.1137], ["Mg", "2b", 0.25, 0.75, 0.5505], ["In", "2a", 0.25, 0.25, 0.7602]], "relaxed_in": "r²SCAN", "before_relaxation": {"source": "a calculated one from the Alexandria database", "space_group": "Pmmn", "origin_choice": 2, "cell": {"a": 3.351, "b": 4.9, "c": 8.469}, "sites": [["Mg", "2a", 0.25, 0.25, 0.1111], ["Mg", "2b", 0.25, 0.75, 0.5515], ["In", "2a", 0.25, 0.25, 0.7602]]}}, "values": {"formation_energy_eV_per_atom": -0.121, "energy_above_hull_meV_per_atom": 9, "cohesive_energy_eV_per_atom": 2.06, "band_gap_eV": 0.0, "states_at_fermi_level_per_eV_per_atom": 0.31, "unenhanced_sommerfeld_coefficient_mJ_per_K2_per_mol_of_atoms": 0.73, "density_g_per_cm3": 3.99, "volume_Å3_per_atom": 22.66, "magnetic_order": "none", "dimensions_of_bonding": 3, "is_polar": false, "nearest_neighbours_Å": {"Mg–In": 2.93}, "neighbours": {"Mg1": "5 In (1 at 2.93 and 4 at 3.14 Å) and 8 Mg (2 at 3.25, 2 at 3.35 and 4 at 3.51 Å)", "Mg2": "4 In (2 at 3.00 and 2 at 3.08 Å) and 8 Mg (4 at 3.08, 2 at 3.25 and 2 at 3.35 Å) [anticuboctahedron]", "In": "9 Mg at 2.93 to 3.14 Å and 2 In at 3.35 Å"}, "lowest_mixture_of_other_formulas": [{"formula": "Mg5In2", "space_group": "Ibam", "share_of_atoms": 0.778, "formation_energy_eV_per_atom": -0.119, "structure_is_from": "the Materials Project"}, {"formula": "MgIn", "space_group": "P4/mmm", "share_of_atoms": 0.222, "formation_energy_eV_per_atom": -0.136, "structure_is_from": "the Materials Project"}], "energy_above_that_mixture_meV_per_atom": 2}, "measured": ["Measured on Mg2In (P-62m): band gap 0 eV (a metal, no gap)."], "notes_on_the_results": {"notes": ["The crystal lies 9 meV per atom above another structure of this formula, one from the Materials Project in space group P-62m. That structure has a formation energy of −0.130 eV per atom and 22.6 Å³ per atom, and is listed with 9 atoms in its primitive cell. On its own mesh of k-points, that structure's gap is zero in r²SCAN.", "No moments survive from a start with parallel spins."]}, "run_times": {"relaxation_and_ground_state": ["The learned potential PET-MAD, first guess at the structure, which DFT may not use (6 atoms): 9 s on 4 vCPUs (Intel Xeon).", "r²SCAN single point, 4 runs (6 atoms): from 8 s (210 k-points, light settings) to 19 s (588 k-points) on 4 vCPUs, summing to 51 s.", "r²SCAN relaxation (6 atoms, 288 k-points, 8 steps): 24 s on 4 vCPUs (Intel Xeon).", "r²SCAN relaxation (6 atoms, 588 k-points, 6 steps): 12 s on 16 vCPUs (AMD EPYC).", "r²SCAN single point with band energies (6 atoms, 324 k-points, bands at 294 k-points): 7 s on 16 vCPUs (AMD EPYC).", "Together these used 11 vCPU-minutes."]}}